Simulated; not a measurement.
{"formula": "MnTi2Te6", "space_group": "P-3m1", "property": "magnetocrystalline anisotropy and orbital moments", "method": {"name": "r²SCAN with spin–orbit coupling, in the projected form, by second variation, summed by tetrahedra", "program": "dft", "known_error": "On 20 ferromagnetic metals in our tests, given their measured structures and orders, it had the measured easy direction for 16 and the anisotropy constant within a factor of two for 10, but another order can reverse its sign. r²SCAN has no unique form for spins that can tilt. On 60 random magnets with small cells, in the DFT code but with smearing, older PAW data and coarser k-meshes, the spin–orbit part in its multicollinear form, which we trust less, differed from the projected form's by a median of 21%, and had the other sign for 6. In the projected form, second variation came within 10% of self-consistent runs for 56 of the 58 of those that had both."}, "notes": ["The anisotropy is for 0 K, and includes the dipolar energy. We haven't tested the orbital moments against measurements.", "An element's sites are numbered as they come in the structure.", "The remaining notes are on the crystal's structure and ground state.", "r²SCAN+rVV10 can give a metal moments that are too large, or that the real one lacks, and can choose the wrong order."], "caution": "The crystal's structure or ground state is in some doubt; see the notes after the results.", "values": {"anisotropy_constant_MJ_per_m3": 1.74, "anisotropy_energy_meV_per_magnetic_atom": 2.7, "easy_axis": "c", "direction_is_clear_of_the_k_point_error": true, "spin_magnetisation_T": 0.15, "orbital_moments_μB": {"spins along c": {"Mn": 0.068, "Te1": 0.04}, "spins along a": {"Mn": 0.06, "Te1": 0.039}}}, "structure": {"cell": {"a": 3.807, "c": 19.52}, "sites": [["Mn", "1a", 0, 0, 0], ["Ti", "2c", 0, 0, 0.3319], ["Te", "2d", "1/3", "2/3", 0.0795], ["Te", "2d", "1/3", "2/3", 0.4182], ["Te", "2d", "1/3", "2/3", 0.7544]], "relaxed_in": "r²SCAN+rVV10", "starting_structure": "a calculated one, made by putting other elements into a structure from the Materials Project or the Crystallography Open Database and relaxing it with the learned potential PET-OMat"}, "ground_state": {"method": "r²SCAN+rVV10", "program": "dft", "energy_above_hull_meV_per_atom": 10, "magnetic_order": "ferromagnetic", "kind_of_order_is_decided_in_this_method": false}, "notes_on_the_results": {"notes": ["Spin–orbit coupling is added to the collinear state by second variation. In r²SCAN the spin moments within atomic spheres are Mn 3.52, Ti 0.05, Te1 −0.17 μB.", "The easy axis is c. Spins at right angles to it, along a, cost 2.66 meV per magnetic atom more, so K = 1.74 MJ/m³, to within about 0.08 from the k-points and how they are summed.", "In meV per magnetic atom, the energy along a less that along c is made of +2.48 from spin–orbit coupling in second variation with smearing, +0.26 from removing the smearing and −0.08 from the dipolar fields between the atoms (without a sample's shape). Half the change in each element's spin–orbit energy is Mn −0.03, Ti −0.01, Te +2.18. That splits what two elements cause together equally between them, and would add up to the first part if second order were exact.", "Orbital moments are means over a site's atoms, projected on orthogonalised (Löwdin) atomic orbitals, in second variation, and positive where parallel to the atom's spin.", "The anisotropy field 2|K|/M would be 29.5 T and the hardness 9.97, but no field, magnetic hardness or energy product is given as a value where μ₀M is under 0.2 T.", "The dipolar part is summed over the spin density of the run without spin–orbit coupling. It leaves out each atom's field on itself, taking an atom to be all the points that lie nearest to it.", "In its projected form, r²SCAN sees the spin density only along the direction that is being tested, so a tilt of the spins away from that direction has no exchange field.", "The finest k-mesh has 1,600 points. The directions' energies are summed on it by tetrahedra, which have no smearing but converge more slowly with the k-mesh. The density, the spin and orbital moments and the elements' shares have a Gaussian smearing of 0.1 eV. The PAW data and the cutoff, of 528 eV, are the defaults of the DFT code.", "The remaining notes are on the crystal's structure and ground state.", "The crystal's relaxation moved far from the starting structure.", "The crystal's relaxation began in space group P3m1 with 9 atoms in the primitive cell, and ended within 0.03 Å of the higher symmetry of space group P-3m1.", "The magnetic order is undecided, since the lowest states are too close to rank with confidence."]}, "run_times": {"this_property": ["r²SCAN single point (9 atoms, 200 k-points, spin-polarised): 71 s on 4 vCPUs (Intel Xeon).", "NumPy and SciPy, dipolar sum over the spin density: 19 s on 4 vCPUs (Intel Xeon).", "r²SCAN single point with force-theorem magnetic anisotropy, continued from the converged state, 2 runs (9 atoms, 200 k-points, spin-polarised): 2.8 min and 9.2 min (1,600-point k-mesh for the non-self-consistent bands) on 4 vCPUs (Intel Xeon).", "Together these used 54 vCPU-minutes."]}}